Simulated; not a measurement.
{"fragment": "RuH(PF3)3", "formula": "RuP3HF9", "face": "RuAl(100)", "about": "Part of a network of reactions for the thermal atomic layer deposition of RuAl on itself. The slab was cut from the crystal at rev-vdW-DF2's lattice (a = 2.993 Å), and is 8.8 Å thick, with its lowest 57% of atoms held and Al outermost. In rev-vdW-DF2 it had the lowest surface energy of 8 endings of 5 low-index faces that aren't polar, each in its smallest cell, at chemical potentials midway between those of the film's equilibria with its two neighbouring solids. In rev-vdW-DF2's tests of this slab with Cl, CO and an adatom, a finer k-mesh than the energies' moved an energy of adsorption by up to 0.02 eV (0.9%), a wider cell (where the site was the same) by 0.02 eV (0.9%), and more held layers by 0.02 eV (1.2%), where the percentages are of those energies' mean size.", "method": "Plane-wave PAW DFT. rev-vdW-DF2 made the structures and vibrations, from starts that learned potentials proposed, and r²SCAN+rVV10, optB88-vdW and RPBE are single points on those structures. optB88-vdW is close kin to rev-vdW-DF2, so their agreement shows little, and RPBE has no dispersion, so it binds large fragments too weakly. A star marks what is adsorbed. Each fragment is alone in its cell on a clean face, where a film that grows is crowded and rough. Energies are electronic, with no zero-point energy unless they say so. The slab is Al72Ru54, with its lowest 72 atoms held, in a cell of 1.61 nm² by 27.5 Å, with a dipole correction. Its k-mesh is 2×2 shifted for structures and 3×3 for energies, which are extrapolated from a Gaussian smearing of 0.2 eV. Each energy had a search for lower electronic states. rev-vdW-DF2's also tested for a magnet, and the other methods have spin only where it found one. Free molecules and solids were relaxed in rev-vdW-DF2 too, in cells and meshes of their own, and each method has one cutoff for them and the slab. Atoms count as bonded within 1.22 times the sum of their covalent radii plus 0.1 Å, and hollows of different stacking aren't told apart. Wavenumbers are with the slab held still, so by the reduced mass the stretch of a bond to one of its atoms is too low, by up to about half where that atom is much the lighter.", "search": "The learned potential PET-MAD relaxed 112 starts, which were made by docking it at random sites. It then tried 96 changes to the lowest. Another learned potential relaxed 144 more starts. DFT relaxed 4 of the proposed structures.", "known_errors": ["Against 9 binding energies of H, O and small molecules on Ru, Rh and Ir, derived from measurements, the mean absolute error was 0.33 eV (29% of the mean size) in rev-vdW-DF2, 0.49 (43%) in r²SCAN+rVV10, 0.33 (29%) in optB88-vdW and 0.29 (25%) in RPBE. In rev-vdW-DF2, all of them were too strong. RPBE's error is mostly that of NH₃ and two alkanes, which it binds too weakly or not at all. In rev-vdW-DF2, 7 differences between them of over 0.2 eV (0.61 on average) were 25% off, and 100% had the right sign. So rev-vdW-DF2 missed our pass mark (0.2 eV and 25%, with differences under 50% off and 85% right in sign). Trends between faces are barely tested. No measured case had a halogen, a precursor or a large ligand, or was on Mo or a compound.", "In all 26 whole reactions that were checked against tabulated enthalpies (of metal halides, carbonyls and RuO₄), all four methods put the way from the gaseous precursor to the film too far uphill, by a mean 1.6 to 1.9 eV a molecule (47% to 57% of the mean size). Their spread doesn't show this error, and how it's shared among the steps is unknown.", "A random 75 early fragments were searched again, about three times as hard and from another seed. In rev-vdW-DF2 that found a state over 0.1 eV lower (3% of a mean formation energy) in 6 of them, by at most 0.8 eV. The larger ones among them had had about 50 to 65 starts on PET-MAD, where later ones have 112."], "first_starts_that_became_something_else_on_PET-MAD": {"RuH(PF2)(PF3)2* + F*": 21, "RuH(PF2)(PF)(PF3)* + 3 F*": 11, "RuH(PF2)2(PF3)* + 2 F*": 10, "RuH(PF)(PF3)2* + 2 F*": 9, "others": 28}, "formation_energy_eV": {"reaction": "Ru(solid) + 9 HF(g) + 3 PH3(g) → RuH(PF3)3* + 8.5 H2(g)", "rev-vdW-DF2": -8.19, "r²SCAN+rVV10": -9.07, "optB88-vdW": -8.7, "RPBE": -5.71, "range": "3.36 eV, 42% of their mean size (0.88 eV without RPBE)", "signs": "agree"}, "in_rev-vdW-DF2": {"bonded": "Ru to 4 Al; P to 1 Al; H to 1 Al", "bonds_to_the_slab_Å": {"Ru1–Al(s)": [2.84, 2.85, 2.87, 2.9], "P11–Al(s)": [2.94], "H14–Al(s)": [1.83]}, "own_bonds_Å": {"Ru1–P3": 2.21, "F2–P3": 1.59, "P3–F4": 1.59, "P3–F5": 1.59, "Ru1–P7": 2.21, "F6–P7": 1.59, "P7–F8": 1.59, "P7–F9": 1.59, "Ru1–P11": 2.23, "F10–P11": 1.59, "P11–F12": 1.59, "P11–F13": 1.59, "Ru1–H14": 1.71}, "bader_charge_e": -1.45, "bader_charges_e": {"Ru1": -0.47, "F2": -0.82, "P3": 2.28, "F4": -0.81, "F5": -0.79, "F6": -0.81, "P7": 2.28, "F8": -0.79, "F9": -0.82, "F10": -0.79, "P11": 2.18, "F12": -0.82, "F13": -0.81}, "work_function_eV": {"clean": 3.39, "with_it": 4.18}, "largest_move_of_a_slab_atom_Å": 0.08, "wavenumbers_cm-1": "22 34 36 40 44 60 64 71 82 87 91 107 174 186 200 209 211 219 269 280 301 322 323 356 361 373 383 483 483 501 641 758 765 776 778 784 793 795 797 845 1032 1579", "poses_and_their_eV_above_it_on_the_structures_mesh": [["Ru to 4 Al; P to 1 Al; H to 1 Al", 0.0], ["Ru to 2 Al; F to 1 Al (×4); H to 1 Ru", 0.24]], "structure_Å": "Ru1 0.00 0.00 2.01; F2 2.61 -1.85 2.94; P3 1.80 -0.50 3.19; F4 3.05 0.48 3.36; F5 1.59 -0.73 4.74; F6 -3.05 0.48 3.36; P7 -1.80 -0.50 3.19; F8 -1.59 -0.73 4.74; F9 -2.61 -1.85 2.94; F10 0.00 1.94 4.54; P11 0.00 2.02 2.95; F12 1.21 3.06 2.88; F13 -1.21 3.06 2.88; H14 0.00 -1.70 1.83; Al(s) -2.09 -0.01 0.07; Al(s) 0.00 2.07 0.02; Al(s) 2.08 -0.01 0.07; Al(s) 0.00 -2.13 0.05"}, "run_times": ["a search for a fragment's poses with the learned potential PET-MAD (140 atoms): 1,074 s on 16 vCPUs (AMD EPYC).", "relaxations with a learned potential, and not DFT (140 atoms): 41 s on one shared H100.", "rev-vdW-DF2 relaxation of a slab, 5 runs (126 to 140 atoms): 84 to 662 s each on 16 vCPUs (AMD EPYC, Intel Xeon).", "rev-vdW-DF2 single point on a slab, with a search for lower electronic states, 3 runs (126 to 140 atoms): 52 to 442 s each on 16 vCPUs (AMD EPYC, Intel Xeon).", "r²SCAN+rVV10 single point on a slab, with a search for lower electronic states, 2 runs (126 to 140 atoms): 292 to 325 s each on 16 vCPUs (AMD EPYC, Intel Xeon).", "optB88-vdW single point on a slab, with a search for lower electronic states, 2 runs (126 to 140 atoms): 81 to 91 s each on 16 vCPUs (AMD EPYC).", "RPBE single point on a slab, with a search for lower electronic states, 2 runs (126 to 140 atoms): 63 to 205 s each on 16 vCPUs (AMD EPYC, Intel Xeon).", "rev-vdW-DF2 force constants of an adsorbate by finite differences in the DFT code, 3 runs (140 atoms): 558 to 717 s each on 16 vCPUs (AMD EPYC)."]}